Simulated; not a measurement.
{"series": "Core levels after adsorption of MoCl5 on hydroxylated amorphous oxides", "what_changes": "the oxide", "about": "These values are gathered from the members' own records, and the series may have further members that aren't given here. A pair of members is compared in the methods that have both. The methods disagree on it if two put it in opposite orders, each by more than any stated margin, and it's otherwise too close to tell if one is within that margin. Signs are counted likewise. A percentage is null where the mean size is within the margin. Agreement between methods doesn't show that they're right.", "quantities": [{"quantity": "Mo 3d5/2 binding energy from the clean face's vacuum level, in eV", "methods_and_checks": ["Plane-wave PAW DFT in VASP 6.6.1, as the difference of total energies with and without a core hole, corrected on a surface for the hole's periodic images. Each functional takes the same structure, which r²SCAN+rVV10 in our DFT code relaxed, mostly from a learned potential's proposal. Each element's binding energies are tied to one measured line, so the functionals' agreement on their size shows little, and it's their changes between members that test them. The runs have a frozen core, and on our test molecules r²SCAN's 2p shifts of Al, Si, P and S were on average 6 to 7% larger than all-electron PySCF's, by up to 0.6 eV, and some metals' were off by as large a share or more. A small shift whose initial- and final-state parts nearly cancel can be off by a larger one. A member with unlike atoms of an element gives the sort that its note names. Unless the quantity names an element, that atom can be of another element from one member to the next, as the one that binds comes first. Outside metals each face has its own zero, its vacuum level, so a change of binding energy between faces includes that of their potentials, and spectra wouldn't show it as it stands. Members can differ in their site and coverage, and their own records have the known errors."], "members": [{"member": "amorphous Al₂O₃ with 7.2 OH per nm²", "note": "3d5/2 of Mo in MoCl5, bonded to 5 Cl, and to O of the surface; its own record has a doubt; its sort is unchecked against measurements. Its energy was slow to settle, probably as electrons drifted into a level that the hole pulls down, so every functional's value may include some or all of that transfer. Its values, but for PBEsol's, are from a second start, which stops sooner, with less transfer of electrons, and where a transfer is real the first may be the better.", "PBEsol": 236.56}, {"member": "amorphous SiO₂ with 4.1 OH per nm²", "note": "3d5/2 of Mo in MoCl5, bonded to 5 Cl, and to O of the surface; its own record has a doubt; its sort is unchecked against measurements", "r²SCAN": 238.51, "HSE06": 239.26}]}, {"quantity": "Cl 2p3/2 binding energy from the clean face's vacuum level, in eV", "methods_and_checks": ["Plane-wave PAW DFT in VASP 6.6.1, as the difference of total energies with and without a core hole, corrected on a surface for the hole's periodic images. Each functional takes the same structure, which r²SCAN+rVV10 in our DFT code relaxed, mostly from a learned potential's proposal. Each element's binding energies are tied to one measured line, so the functionals' agreement on their size shows little, and it's their changes between members that test them. The runs have a frozen core, and on our test molecules r²SCAN's 2p shifts of Al, Si, P and S were on average 6 to 7% larger than all-electron PySCF's, by up to 0.6 eV, and some metals' were off by as large a share or more. A small shift whose initial- and final-state parts nearly cancel can be off by a larger one. A member with unlike atoms of an element gives the sort that its note names. Unless the quantity names an element, that atom can be of another element from one member to the next, as the one that binds comes first. Outside metals each face has its own zero, its vacuum level, so a change of binding energy between faces includes that of their potentials, and spectra wouldn't show it as it stands. Members can differ in their site and coverage, and their own records have the known errors."], "members": [{"member": "amorphous Al₂O₃ with 7.2 OH per nm²", "note": "2p3/2 of Cl in MoCl5, bonded to Mo; the mean of 4 at 203.77 and 1 at 204.35 in r²SCAN; its own record has a doubt; its sort is unchecked against measurements. At least one line's energy was slow to settle, probably as electrons drifted into a level that the hole pulls down, so every functional's value may include some or all of that transfer. At least one line's values, but for PBEsol's, are from a second start, which stops sooner, with less transfer of electrons, and where a transfer is real the first may be the better.", "HSE06": 204.0, "PBEsol": 203.83}, {"member": "amorphous SiO₂ with 4.1 OH per nm²", "note": "2p3/2 of Cl in MoCl5, bonded to Mo; its sort is unchecked against measurements", "r²SCAN": 204.9, "HSE06": 204.94}]}, {"quantity": "shift from the substrate's own line, of a surface atom that the species has changed, in eV", "methods_and_checks": ["Plane-wave PAW DFT in VASP 6.6.1, as the difference of total energies with and without a core hole, corrected on a surface for the hole's periodic images. Each functional takes the same structure, which r²SCAN+rVV10 in our DFT code relaxed, mostly from a learned potential's proposal. Each element's binding energies are tied to one measured line, so the functionals' agreement on their size shows little, and it's their changes between members that test them. The runs have a frozen core, and on our test molecules r²SCAN's 2p shifts of Al, Si, P and S were on average 6 to 7% larger than all-electron PySCF's, by up to 0.6 eV, and some metals' were off by as large a share or more. A small shift whose initial- and final-state parts nearly cancel can be off by a larger one. A member with unlike atoms of an element gives the sort that its note names. Unless the quantity names an element, that atom can be of another element from one member to the next, as the one that binds comes first. Outside metals each face has its own zero, its vacuum level, so a change of binding energy between faces includes that of their potentials, and spectra wouldn't show it as it stands. Members can differ in their site and coverage, and their own records have the known errors."], "members": [{"member": "amorphous Al₂O₃ with 7.2 OH per nm²", "note": "1s of surface O bonded to H and Al, and to Mo of the species; its sort is unchecked against measurements", "r²SCAN": 1.31, "HSE06": 1.41, "PBEsol": 1.24}, {"member": "amorphous SiO₂ with 4.1 OH per nm²", "note": "1s of surface O bonded to H and Si, and to Mo of the species; its sort is unchecked against measurements", "r²SCAN": 0.57, "HSE06": 0.65}], "agreement": {"margin": 0.1, "all methods": {"on_each_member's_sign": {"agree": 2, "disagree": 0}, "on_each_pair's_order": {"agree": 1, "disagree": 0}}, "HSE06 against r²SCAN": {"on_each_member's_sign": {"agree": 2, "disagree": 0}, "on_each_pair's_order": {"agree": 1, "disagree": 0}, "mean_difference": 0.09, "mean_absolute_difference_as_percent_of_the_mean_size": 9.6, "mean_absolute_difference_in_changes_between_members_as_percent_of_their_mean_size": 2.7}}}]}